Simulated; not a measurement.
{"formula": "BiNiO3", "space_group": "P-1", "property": "vacancy", "of": {"defect": "O vacancy", "site": ["O", "2i", 0.1434, 0.9651, 0.7494], "charge": 0}, "method": {"name": "r²SCAN+U (U = 2.4 eV on Ni) supercell, relaxed in a fixed cell", "program": "dft", "known_error": ""}, "notes": ["It is in a ferrimagnetic supercell of 80 atoms that repeats every 10.8 Å.", "With a U, the energy of elemental O has a shift that is fitted to measured formation enthalpies.", "In the compound the chemical potential of O is at most its element's, and wherever it is lower, the vacancy costs less by as much.", "Only the neutral defect was calculated, though in a crystal with a gap a charged one may cost less.", "An element's sites are numbered in the order in which the structure lists them.", "The values leave out spin–orbit coupling.", "The remaining notes are on the crystal's structure and ground state.", "The measured crystal that matches it was made under high pressure, and may be only metastable at normal pressure.", "In our tests on oxides of divalent Mn or Ni, the gap in r²SCAN with a U was mostly too narrow, by up to 1.8 eV.", "r²SCAN+U can choose the wrong magnetic order, or give one to a crystal that really has none."], "caution": "Some of these results are doubtful; see the notes after them.", "values": {"formation_energy_with_its_atom_put_in_its_element_eV": 1.29, "element_as": "O₂'s fitted energy", "change_of_net_moment_muB": 0.0}, "structure": {"cell": {"a": 5.403, "b": 5.666, "c": 7.734, "alpha": 87.88, "beta": 90.04, "gamma": 88.29}, "sites": [["Bi", "2i", 0.0086, 0.4451, 0.2311], ["Bi", "2i", 0.4891, 0.9406, 0.2773], ["Ni", "1a", 0, 0, 0], ["Ni", "1b", 0, 0, 0.5], ["Ni", "1e", 0.5, 0.5, 0], ["Ni", "1h", 0.5, 0.5, 0.5], ["O", "2i", 0.1434, 0.9651, 0.7494], ["O", "2i", 0.1659, 0.672, 0.0306], ["O", "2i", 0.2151, 0.7301, 0.4128], ["O", "2i", 0.3169, 0.1658, 0.0859], ["O", "2i", 0.3281, 0.1874, 0.4565], ["O", "2i", 0.3933, 0.4219, 0.7589]], "relaxed_in": "r²SCAN+U (U = 2.4 eV on Ni)", "starting_structure": "a measured one from the Crystallography Open Database"}, "ground_state": {"method": "r²SCAN+U", "program": "dft", "energy_above_hull_meV_per_atom": 26, "magnetic_order": "ferrimagnetic"}, "notes_on_the_results": {"notes": ["Of the sites that DFT relaxed, the cheapest is O1.", "Relaxing moves the nearest atoms: 2 Ni by 0.18 Å outwards; 2 Bi by between 0.10 Å inwards and 0.04 Å outwards.", "The crystal's gap in r²SCAN+U is 0.89 eV, and the vacancy leaves no level deep in it, and no free electrons or holes. Its filled levels lie in the valence band or near it, so any electrons that it frees lie that low, which doesn't rule out a deep donor.", "Taken as a simple anion's, the vacancy frees two electrons. A U can hold them on single atoms, so relaxations were started with them on chosen atoms, and with none chosen. In the lowest, no single atom with a U takes up much of them. Every start ended in that state. Other placements may be lower.", "A learned potential (PET-OMat) gave DFT its first guesses, and found no other low minimum by pushing the atoms around this vacancy. Also relaxed: O4, 0.14 eV higher (its largest move is Ni's 0.28 Å); O3, 0.28 eV higher (its largest move is O's 0.31 Å); O6, 0.57 eV higher (its largest move is O's 0.31 Å); O5, 0.60 eV higher; O2, 0.86 eV higher.", "The remaining notes are on the crystal's structure and ground state.", "Its opposed Ni moments are equal, as in an antiferromagnet, and it counts as ferrimagnetic only because no symmetry relates their sites."]}, "run_times": {"this_property": ["The learned potential PET-OMat, relaxations of a supercell with a vacancy (79 atoms, 6 defect positions): 1.8 min on 16 vCPUs (AMD EPYC).", "r²SCAN+U relaxation in a fixed cell, 19 runs (12 k-points, spin-polarised): from 2.5 min (79 atoms, 7 steps) to 4.8 min (79 atoms, 8 steps) on 16 vCPUs (AMD EPYC), summing to 65 min.", "r²SCAN+U single point, 4 runs (spin-polarised): from 11 s (20 atoms, 48 k-points) to 4.7 min (79 atoms, 48 k-points) on 16 vCPUs (AMD EPYC), summing to 10 min.", "Together these used 20 vCPU-hours.", "Its runs, timed or not, include those on the perfect crystal, but not any shared ones behind its element's energy."]}}